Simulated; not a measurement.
{"material": "amorphous SiO₂/largely crystalline HfO₂ with an oxide layer of 50% Tb and 50% Zr", "family": "dipole layers between amorphous silica and largely crystalline hafnia", "design": {"dopant": "Zr", "codopant": "Tb", "share": 50}, "added_cations_1e14_per_cm2": {"Tb": 3.63, "Zr": 3.63}, "method": "Learned potentials made this structure. NEP89 quenched the two films, and PET-MAD relaxed them, and then, with every mass set to 25 u, melted the middle of the stack at 5000 K, held it at 3200 K for 4.5 ps, cooled it to 1400 K in 9 ps and then to 100 K, and relaxed it. r²SCAN in our DFT code at 500 eV (PAW, Γ point, dipole correction) then relaxed it for up to 12 steps, towards 0.12 eV/Å. Atoms tagged 0 stayed where the potentials put them, and those tagged 2 moved as one body. The undoped stacks' and crystalline oxides' values were calculated beforehand in our DFT code, with the same PAW files. A threshold shift is the vacuum step of a blank, which is the same stack with a layer of HfO₂, less this stack's. The learned potential is poor for open 4f shells, so it melted Y in place of Tb, and only the DFT relaxation tells the two apart. There Tb is trivalent, with its 4f electrons held in the core, so their levels are left out of the gap.", "check_against_measurements": "This method missed its check: for six elements, differences between mean shifts were 0.32 V off, where 0.25 was allowed and predicting no change gives 0.44. That supports a large change's direction, and not its size. The other quantities are unchecked. No measured shift was compared for Tb. No measured shift was compared for Zr.", "limits": "There is no silicon channel, gate metal or fixed charge, and the layer was put at the interface by hand. The potentials have no explicit long-range electrostatics. PET-MAD's energies favour large dipoles more than r²SCAN's do, so it probably exaggerates differences between layers. The slab's free faces can set its gap. The melt's height is fixed by an assumed volume for each oxide, which the added thickness mostly repeats.", "note": "This is one small glass. Its step scatters from glass to glass by 0.6 to 1.2 V, depending on the layer, so only the mean of many is a prediction. A state's shares are as our DFT code divides it among the atoms, and another division would give other shares.", "caution": "Some of these results are doubtful; see the notes after them.", "zero_of_the_shifts": "The blank only adds HfO₂ to HfO₂, which should shift nothing, yet its vacuum step lies 0.26 ± 0.05 V from that of the stack with no layer, for an unknown cause. So the zero of these shifts is unsure by about that much, and those from the blank were mostly more negative than the measured ones.", "threshold_shift_of_all_cells_V": {"mean": -0.348, "standard_error": 0.06, "cells": 125, "mean_from_the_stack_with_no_layer": -0.085}, "r2SCAN": {"vacuum_step_hafnia_less_silica_eV": -1.007, "slab_gap_eV": 4.298, "highest_filled_state_shares": {"Si": 0.0, "O": 0.94, "Hf": 0.04, "Tb": 0.0, "Zr": 0.01}, "lowest_empty_state_shares": {"Si": 0.0, "O": 0.41, "Hf": 0.58, "Tb": 0.0, "Zr": 0.01}, "threshold_shift_V": 0.046, "largest_force_left_eV_per_angstrom": 0.119, "dopants": {"Tb": {"effective_coordination_number": 5.4, "oxygen_bond_angstrom": 2.297, "share_of_its_oxygens_on_Si": 0.53, "share_of_its_oxygens_on_Hf": 0.47}, "Zr": {"effective_coordination_number": 4.06, "oxygen_bond_angstrom": 1.998, "share_of_its_oxygens_on_Si": 0.44, "share_of_its_oxygens_on_Hf": 0.44}}, "Si_O_Si_bridges": 40, "oxygens_on_one_Si": 16, "O_O_bonds": 0}, "structure_from_the_learned_potentials": {"cell_angstrom": [10.5, 10.5, 29.0], "elements": "Si O Si O O Si Si O Si O O O O Si O Si O O O O Si O Si O O Si Si Si O O O O Si O O Si O O O Si O O O Si O Si O O O O O O O Si Si O O O O O O O Si Si Si O Si O O Si O O Hf Hf Hf Hf Hf O O O Hf Hf O Hf Hf O O O O O O Hf O O O O O O Hf Hf O Hf O O O O O O Hf O O O Hf O Hf O Hf Hf O O O O O Hf O Hf O O O O O Hf Hf O Hf Hf O O O O O O O O O O O Tb Tb Zr O O Tb O O O O Zr Zr O O Tb O O Zr O", "tags": "1111001010010000000001011110000101010010101000101011001100011111111100112221222221112211211212121111121211121212221211212212121212211221211121221111111111111111111111", "positions_angstrom": [[7.937, 5.236, 8.632], [3.705, 6.524, 11.576], [1.433, 3.46, 12.584], [1.468, 10.033, 13.922], [0.617, 8.298, 5.672], [5.634, 7.336, 8.352], [5.538, 3.273, 16.006], [6.863, 6.361, 8.802], [1.586, 10.009, 15.54], [8.092, 10.269, 7.748], [0.619, 5.64, 5.807], [5.029, 7.847, 9.739], [3.835, 1.949, 5.181], [0.667, 4.243, 6.637], [4.625, 6.351, 7.526], [8.202, 0.136, 6.153], [4.425, 3.103, 7.423], [7.179, 9.641, 5.341], [0.771, 4.534, 8.236], [8.822, 2.155, 8.382], [4.677, 1.736, 8.261], [8.12, 4.732, 10.183], [8.435, 2.931, 7.015], [0.274, 3.426, 11.47], [6.454, 6.509, 11.546], [5.088, 7.368, 11.299], [2.502, 6.444, 12.69], [1.352, 7.004, 6.267], [7.817, 1.752, 6.03], [5.42, 7.312, 5.18], [9.778, 3.491, 6.315], [0.353, 0.91, 9.55], [3.579, 0.453, 5.824], [7.836, 1.881, 12.935], [2.006, 3.444, 6.205], [4.245, 2.216, 11.455], [9.753, 10.49, 5.673], [1.272, 7.04, 7.901], [2.271, 9.696, 10.154], [5.799, 8.831, 5.746], [5.568, 3.052, 12.036], [2.869, 7.014, 5.719], [2.823, 2.762, 12.038], [7.788, 0.97, 8.796], [6.238, 1.427, 8.585], [0.658, 9.84, 6.169], [9.282, 6.038, 8.205], [2.009, 0.063, 5.614], [0.58, 6.157, 10.254], [0.725, 9.852, 7.778], [7.967, 0.706, 10.366], [2.477, 3.164, 16.806], [3.978, 0.544, 7.402], [3.627, 3.347, 6.027], [0.027, 7.389, 11.148], [4.439, 0.751, 12.137], [5.976, 8.555, 7.339], [4.214, 4.76, 5.428], [7.401, 4.099, 7.538], [10.392, 8.713, 10.199], [9.068, 6.809, 11.672], [4.145, 2.061, 9.815], [7.864, 5.682, 11.535], [0.335, 5.997, 8.699], [6.874, 3.208, 13.076], [5.038, 8.714, 12.181], [0.86, 9.88, 9.414], [7.721, 4.556, 12.693], [4.566, 9.791, 5.263], [4.319, 6.324, 5.923], [6.233, 6.914, 14.915], [1.293, 7.546, 12.24], [6.906, 4.512, 22.288], [9.494, 2.759, 23.387], [4.243, 9.761, 23.38], [8.181, 4.52, 17.968], [9.496, 9.758, 23.384], [8.347, 1.012, 23.812], [5.497, 6.26, 21.804], [2.775, 6.261, 21.999], [1.66, 4.512, 22.291], [5.496, 6.382, 19.656], [9.424, 4.643, 19.675], [9.926, 2.489, 19.782], [9.493, 6.257, 23.386], [5.537, 4.514, 23.763], [3.904, 2.953, 19.087], [9.352, 0.592, 19.513], [0.287, 8.014, 23.753], [4.012, 5.818, 18.442], [6.776, 8.027, 20.118], [1.66, 8.012, 22.283], [1.205, 8.479, 16.011], [8.345, 4.512, 23.815], [9.503, 8.113, 19.572], [0.286, 4.507, 23.761], [8.012, 2.763, 18.996], [6.479, 9.407, 17.873], [2.734, 7.979, 18.358], [5.528, 9.724, 19.666], [0.996, 5.189, 15.676], [6.909, 8.007, 22.285], [6.43, 3.283, 14.63], [2.773, 2.764, 22.003], [1.588, 4.724, 20.134], [6.402, 4.582, 20.143], [5.132, 1.716, 16.273], [0.248, 2.754, 21.805], [2.624, 4.374, 18.439], [8.027, 6.258, 21.993], [1.496, 6.373, 18.044], [5.494, 2.77, 21.804], [6.91, 1.012, 22.285], [2.772, 9.762, 21.992], [0.266, 9.783, 19.76], [5.536, 1.013, 23.752], [5.923, 2.776, 19.421], [5.024, 10.204, 16.457], [8.347, 8.004, 23.812], [1.61, 9.647, 18.27], [8.022, 2.763, 21.998], [3.096, 8.015, 23.81], [9.199, 3.775, 16.475], [4.243, 2.763, 23.389], [1.501, 7.916, 20.18], [1.657, 1.011, 22.285], [6.082, 9.758, 14.82], [3.096, 1.01, 23.811], [9.245, 6.892, 14.577], [0.245, 9.763, 21.799], [5.537, 8.012, 23.756], [7.779, 8.203, 14.804], [7.991, 7.989, 18.263], [3.096, 4.515, 23.82], [4.245, 6.262, 23.389], [0.144, 6.264, 19.63], [5.496, 9.757, 21.796], [8.388, 9.579, 13.493], [3.175, 6.972, 14.06], [9.388, 6.344, 17.749], [0.252, 6.257, 21.806], [4.241, 0.084, 18.461], [0.287, 1.006, 23.759], [8.019, 9.759, 22.003], [3.056, 10.487, 16.036], [1.857, 5.005, 12.857], [6.408, 0.982, 20.17], [9.894, 0.687, 13.976], [6.517, 10.44, 12.68], [4.478, 6.522, 15.532], [0.573, 0.755, 16.003], [8.684, 8.616, 16.5], [2.413, 1.254, 18.068], [4.531, 4.543, 15.785], [0.806, 2.779, 13.961], [6.864, 6.314, 18.129], [4.107, 8.102, 16.787], [0.01, 6.844, 16.053], [9.751, 1.84, 10.811], [4.229, 8.084, 19.718], [0.623, 2.858, 18.271], [2.817, 9.717, 12.179], [0.017, 0.668, 12.058], [6.298, 3.648, 17.431], [0.615, 3.294, 16.003], [1.38, 1.032, 20.169]]}, "structure_after_r2SCAN": {"cell_angstrom": [10.5, 10.5, 29.0], "elements": "Si O Si O O Si Si O Si O O O O Si O Si O O O O Si O Si O O Si Si Si O O O O Si O O Si O O O Si O O O Si O Si O O O O O O O Si Si O O O O O O O Si Si Si O Si O O Si O O Hf Hf Hf Hf Hf O O O Hf Hf O Hf Hf O O O O O O Hf O O O O O O Hf Hf O Hf O O O O O O Hf O O O Hf O Hf O Hf Hf O O O O O Hf O Hf O O O O O Hf Hf O Hf Hf O O O O O O O O O O O Tb Tb Zr O O Tb O O O O Zr Zr O O Tb O O Zr O", "tags": "1111001010010000000001011110000101010010101000101011001100011111111100112221222221112211211212121111121211121212221211212212121212211221211121221111111111111111111111", "positions_angstrom": [[7.947, 5.251, 8.605], [3.704, 6.707, 11.54], [1.501, 3.622, 12.471], [1.505, 10.241, 13.838], [0.617, 8.298, 5.672], [5.634, 7.336, 8.352], [5.63, 3.545, 15.868], [6.863, 6.361, 8.802], [1.709, 10.281, 15.449], [8.092, 10.269, 7.748], [0.619, 5.64, 5.807], [5.04, 7.919, 9.703], [3.835, 1.949, 5.181], [0.667, 4.243, 6.637], [4.625, 6.351, 7.526], [8.202, 0.136, 6.153], [4.425, 3.103, 7.423], [7.179, 9.641, 5.341], [0.771, 4.534, 8.236], [8.822, 2.155, 8.382], [4.677, 1.736, 8.261], [8.163, 4.766, 10.156], [8.435, 2.931, 7.015], [0.384, 3.566, 11.317], [6.443, 6.539, 11.474], [5.129, 7.473, 11.266], [2.504, 6.612, 12.649], [1.352, 7.004, 6.267], [7.817, 1.752, 6.03], [5.42, 7.312, 5.18], [9.778, 3.491, 6.315], [0.372, 1.004, 9.478], [3.579, 0.453, 5.824], [7.995, 2.053, 12.812], [2.006, 3.444, 6.205], [4.295, 2.309, 11.423], [9.753, 10.49, 5.673], [1.272, 7.04, 7.901], [2.279, 9.789, 10.15], [5.799, 8.831, 5.746], [5.687, 3.093, 11.944], [2.869, 7.014, 5.719], [2.922, 2.955, 11.993], [7.788, 0.97, 8.796], [6.238, 1.427, 8.585], [0.658, 9.84, 6.169], [9.285, 6.049, 8.161], [2.009, 0.063, 5.614], [0.56, 6.239, 10.236], [0.725, 9.852, 7.778], [7.989, 0.732, 10.368], [2.603, 3.502, 16.566], [3.978, 0.544, 7.402], [3.627, 3.347, 6.027], [0.017, 7.498, 11.1], [4.451, 0.857, 12.121], [5.976, 8.555, 7.339], [4.214, 4.76, 5.428], [7.401, 4.099, 7.538], [10.384, 8.824, 10.17], [9.043, 6.937, 11.583], [4.161, 2.098, 9.797], [7.884, 5.779, 11.462], [0.331, 6.004, 8.69], [6.986, 3.334, 12.981], [5.166, 8.834, 12.114], [0.872, 9.967, 9.403], [7.801, 4.7, 12.652], [4.566, 9.791, 5.263], [4.319, 6.324, 5.923], [6.296, 7.193, 14.713], [1.266, 7.664, 12.2], [7.032, 4.871, 22.078], [9.62, 3.118, 23.176], [4.37, 10.12, 23.169], [8.279, 4.856, 17.8], [9.622, 10.117, 23.174], [8.473, 1.371, 23.602], [5.623, 6.619, 21.593], [2.902, 6.62, 21.789], [1.786, 4.871, 22.08], [5.616, 6.727, 19.43], [9.554, 4.98, 19.493], [10.084, 2.847, 19.57], [9.619, 6.616, 23.176], [5.664, 4.873, 23.553], [4.032, 3.336, 18.874], [9.54, 0.953, 19.187], [0.413, 8.373, 23.542], [4.111, 6.193, 18.203], [6.926, 8.354, 19.908], [1.786, 8.371, 22.073], [1.337, 8.758, 15.946], [8.472, 4.871, 23.604], [9.666, 8.479, 19.347], [0.413, 4.866, 23.55], [8.14, 3.107, 18.834], [6.64, 9.744, 17.674], [2.861, 8.276, 18.181], [5.688, 10.068, 19.467], [1.085, 5.479, 15.492], [7.035, 8.366, 22.074], [6.543, 3.424, 14.52], [2.899, 3.123, 21.793], [1.724, 5.084, 19.943], [6.532, 4.939, 19.922], [5.166, 2.026, 16.19], [0.375, 3.113, 21.594], [2.718, 4.706, 18.219], [8.154, 6.617, 21.782], [1.592, 6.686, 17.836], [5.62, 3.129, 21.593], [7.036, 1.371, 22.075], [2.899, 10.121, 21.781], [0.427, 10.151, 19.538], [5.662, 1.372, 23.541], [6.052, 3.108, 19.241], [5.172, 10.483, 16.28], [8.473, 8.363, 23.602], [1.82, 9.993, 18.106], [8.148, 3.122, 21.788], [3.223, 8.374, 23.6], [9.308, 4.073, 16.344], [4.37, 3.122, 23.179], [1.649, 8.243, 19.969], [1.784, 1.37, 22.075], [6.248, 10.058, 14.666], [3.222, 1.369, 23.6], [9.349, 7.139, 14.426], [0.372, 10.122, 21.589], [5.663, 8.371, 23.546], [7.878, 8.443, 14.627], [8.132, 8.328, 18.065], [3.222, 4.874, 23.61], [4.371, 6.621, 23.178], [0.266, 6.602, 19.439], [5.622, 10.116, 21.586], [8.494, 9.75, 13.284], [3.181, 7.239, 13.98], [9.485, 6.665, 17.582], [0.378, 6.616, 21.596], [4.433, 0.455, 18.285], [0.413, 1.366, 23.548], [8.146, 10.118, 21.792], [3.202, 10.764, 15.836], [1.902, 5.16, 12.799], [6.568, 1.324, 19.98], [9.942, 0.878, 13.931], [6.637, 10.63, 12.452], [4.577, 6.811, 15.412], [0.727, 1.039, 15.926], [8.817, 8.931, 16.284], [2.614, 1.608, 17.841], [4.657, 4.824, 15.582], [0.84, 2.961, 13.83], [6.958, 6.68, 17.89], [4.269, 8.442, 16.614], [0.125, 7.129, 15.894], [9.801, 1.986, 10.74], [4.383, 8.434, 19.505], [0.819, 3.284, 18.093], [2.904, 9.761, 12.17], [0.077, 0.849, 11.989], [6.417, 3.97, 17.256], [0.713, 3.588, 15.835], [1.515, 1.404, 19.958]]}, "notes_on_the_results": {"known_limit": "Where our DFT code holds a lanthanide's 4f shell in the core, it uses pslibrary's PAW files with an added f projector. That projector was set by agreement with VASP, so a repeat in VASP isn't wholly independent. "}, "run_times": ["melt and quench of 2 cells with the learned potential PET-MAD, 64 runs (166 atoms): 2,493 to 5,575 s each on 4 vCPUs (AMD EPYC, Intel Xeon).", "r²SCAN relaxation in our DFT code, 127 runs (166 atoms): 112 to 939 s each on 16 vCPUs (AMD EPYC, Intel Xeon).", "HSE06 single point in our DFT code, 4 runs (166 atoms): 434 to 899 s each on 16 vCPUs (AMD EPYC, Intel Xeon)."]}